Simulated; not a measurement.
{"formula": "C13H11CuN3O2S", "space_group": "P-1", "property": "orbital make-up of the electronic states", "method": {"name": "r²SCAN+rVV10, with Löwdin's projections of the states", "program": "our DFT code", "known_error": "In our tests on 61 crystals, our DFT code and VASP agreed within 0.05 eV on a centre and 1 point on a share nine times in ten, but another choice of orbitals often changes a share by 10 to 60% of itself, and typically moves a centre by 0.1 eV, or by 0.3 for an early metal's d and 0.7 for a metal's p."}, "notes": ["Our DFT code projects the states on free atoms' orbitals, made orthogonal by Löwdin's method, and our own script averages over energy, so counts and shares are approximate.", "A shell's centre is the mean energy of the middle 80% of its filled states, over all its element's atoms, and its marks are the means around their 10% and 90% points. Its count includes its share of the bonds, so a formally empty shell has one too.", "What a shell has below the lowest energy that is counted, as in the 2s bands of N, O and F, is left out, so its count can be short.", "Energies are from the valence-band top, and states are counted down to −12 eV. A shell may have gaps between its marks, so its centre is a mean and needn't be a level. Weight in a distant band can pull a mark far out, and the centre too.", "The shares of the highest filled and the lowest empty state are means over any states that are degenerate with them. Those within 0.3 eV can differ, since a flatter band nearby can outweigh that state.", "The rest of the states lies in shells that aren't named, such as most elements' outer s, or in no orbital, as between the atoms. Most metals' empty p shells aren't projected on, so their neighbours' counts and shares take in part of that weight.", "The remaining notes are on the crystal's structure and ground state.", "r²SCAN binds monovalent Cu in oxides too weakly against divalent Cu and the metal, by about 0.1 eV for each Cu atom in our test against measurement. So it makes Cu₂O unstable against CuO and Cu, though the real one is stable.", "Without a U, the gap in r²SCAN+rVV10 of a compound with moments on an open d shell can be several times too narrow.", "r²SCAN+rVV10 can choose the wrong magnetic order, or give one to a crystal that really has none."], "caution": "The crystal's structure or ground state is in some doubt; see the notes after the results.", "values": {"filled_shells": {"Cu 3d": {"electrons_per_atom": 9.2, "centre_eV": -2.0, "lower_mark_eV": -4.6, "upper_mark_eV": -0.4}, "C 2p": {"electrons_per_atom": 2.7, "centre_eV": -5.32, "lower_mark_eV": -9.8, "upper_mark_eV": -1.9}, "O 2p": {"electrons_per_atom": 5.1, "centre_eV": -3.72, "lower_mark_eV": -7.4, "upper_mark_eV": -1.2}, "N 2p": {"electrons_per_atom": 3.7, "centre_eV": -4.59, "lower_mark_eV": -9.2, "upper_mark_eV": -0.8}, "H 1s": {"electrons_per_atom": 0.6, "centre_eV": -6.36, "lower_mark_eV": -9.9, "upper_mark_eV": -3.7}, "S 3p": {"electrons_per_atom": 4.3, "centre_eV": -1.86, "lower_mark_eV": -5.8, "upper_mark_eV": -0.3}}, "shares_within_0.3_eV_of_the_valence_band_top_percent": {"Cu 3d": 43, "O 2p": 17, "N 2p": 16, "S 3p": 12, "C 2p": 5, "H 1s": 1, "the rest": 7}, "shares_within_0.3_eV_of_the_conduction_band_bottom_percent": {"Cu 3d": 60, "O 2p": 17, "N 2p": 11, "C 2p": 2, "H 1s": 1, "the rest": 8}, "shares_of_the_highest_filled_state_percent": {"Cu 3d": 30, "O 2p": 27, "N 2p": 21, "S 3p": 8, "C 2p": 4, "H 1s": 1, "the rest": 7}, "shares_of_the_lowest_empty_state_percent": {"Cu 3d": 63, "O 2p": 15, "N 2p": 10, "C 2p": 2, "H 1s": 1, "the rest": 9}, "other_spins_edge_below_the_valence_band_top_eV": 0.02, "other_spins_edge_above_the_conduction_band_bottom_eV": 0.58, "top_and_bottom_have_opposite_spins": true}, "structure": {"cell": {"a": 8.072, "b": 9.283, "c": 9.251, "alpha": 68.74, "beta": 72.22, "gamma": 79.79}, "sites": [["Cu", "2i", 0.0819, 0.3415, 0.0488], ["C", "2i", 0.0466, 0.8611, 0.2397], ["C", "2i", 0.0858, 0.1677, 0.6154], ["C", "2i", 0.0835, 0.0166, 0.1532], ["C", "2i", 0.1236, 0.8935, 0.6584], ["C", "2i", 0.1449, 0.7424, 0.178], ["C", "2i", 0.1703, 0.0446, 0.5658], ["C", "2i", 0.2191, 0.0533, 0.0079], ["C", "2i", 0.2768, 0.7775, 0.0402], ["C", "2i", 0.3192, 0.9341, 0.9524], ["C", "2i", 0.3536, 0.3744, 0.2356], ["C", "2i", 0.3811, 0.2435, 0.8026], ["C", "2i", 0.4599, 0.9784, 0.815], ["C", "2i", 0.4915, 0.1326, 0.7415], ["O", "2i", 0.1177, 0.5324, 0.8617], ["O", "2i", 0.184, 0.5876, 0.535], ["N", "2i", 0.0008, 0.8635, 0.7965], ["N", "2i", 0.2486, 0.2049, 0.9324], ["N", "2i", 0.2623, 0.3809, 0.1557], ["H", "2i", 0.1168, 0.2859, 0.5442], ["H", "2i", 0.114, 0.6234, 0.245], ["H", "2i", 0.1565, 0.5499, 0.6527], ["H", "2i", 0.1847, 0.7953, 0.6196], ["H", "2i", 0.2286, 0.5687, 0.849], ["H", "2i", 0.2729, 0.0633, 0.455], ["H", "2i", 0.2731, 0.5142, 0.4986], ["H", "2i", 0.3537, 0.6861, -0.0035], ["H", "2i", 0.4031, 0.3658, 0.7469], ["H", "2i", 0.3994, 0.828, 0.3622], ["H", "2i", 0.4578, 0.1109, 0.2285], ["S", "2i", 0.4825, 0.3604, 0.3465]], "relaxed_in": "r²SCAN+rVV10", "starting_structure": "a measured one from the Crystallography Open Database"}, "ground_state": {"method": "r²SCAN+rVV10", "program": "our DFT code", "energy_above_hull_meV_per_atom": 207, "magnetic_order": "ferromagnetic", "kind_of_order_is_decided_in_this_method": false}, "notes_on_the_results": {"notes": ["The remaining notes are on the crystal's structure and ground state.", "Its volume ends 6% smaller than in the measured structure from which it began. The calculation leaves out thermal and zero-point expansion.", "The magnetic order is undecided, since the lowest states are too close to rank with confidence."]}, "run_times": {"this_property": ["Our DFT code, r²SCAN+rVV10 single point with density of states (62 atoms, 36 k-points, 392-point k-mesh for the density of states, spin-polarised): 9.6 min on 16 vCPUs (Intel Xeon)."]}}